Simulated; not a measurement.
{"formula": "ScTiSbO6", "space_group": "P-31c", "property": "point defect", "of": {"defect": "Sb on Ti's site"}, "method": {"name": "HSE06 supercell at one k-point, with the atoms held where r²SCAN left them after a search in PBEsol, and corrected for its size", "program": "VASP 6.6.1, with our DFT code for the band gap and the permittivities, and pydefect 0.10.1 for the correction"}, "notes": ["Charges from +1 to −1 were calculated, in a supercell of 72 atoms whose images lie 10.2 Å apart. There, at one mean-value k-point, away from Γ, VASP relaxed ten defect structures with PBEsol, and then, with r²SCAN, the best at each charge that the defect held. A relaxation stops, often at its first step in the second functional, once it is predicted to gain under 4 meV more in the first or 8 meV in the second, and that gain is counted. One that runs out of steps may have up to 50 meV left. The size correction (after Kumagai and Oba) uses a static permittivity of 27 to 28 by axis.", "VASP then ran HSE06 on three of the defect's structures and on the perfect cell, with the atoms held. Those are the states that were stable in r²SCAN or might become so, and the hybrid hasn't tested any other charge. The valence-band top is the perfect cell's highest level, moved by r²SCAN's step from its k-point to the true top, and the gap of 4.4 eV is HSE06's by our DFT code. These values leave out spin–orbit coupling, which hardly changes the ground state's gap.", "Only the nearest neighbours are listed, so longer bonds may be left out.", "In such a compound of Ti, HSE06's gap may be too wide as well as too narrow, and the levels' depths err with it.", "The remaining notes are on the crystal's structure and ground state.", "In a wide-gap oxide of Ti, V, Nb, Ta, Mo or W, the gap in r²SCAN is typically 0 to 15% below the measured edge of absorption, by our tests."], "structure": {"cell": {"a": 5.103, "c": 9.12}, "sites": [["Sc", "2b", 0, 0, 0], ["Ti", "2c", "1/3", "2/3", 0.25], ["Sb", "2d", "2/3", "1/3", 0.25], ["O", "12i", 0.0025, 0.3497, 0.1334]], "relaxed_in": "r²SCAN", "starting_structure": "a calculated one from the Alexandria database"}, "values": {"host_band_gap_eV": 4.44, "stable_charges": [1, 0], "further_charges_may_be_stable": true, "transition_levels": [{"charges": "+1/0", "above_valence_band_eV": 3.92, "below_conduction_band_eV": 0.51}]}, "ground_state": {"method": "r²SCAN", "program": "our DFT code", "energy_above_hull_meV_per_atom": 58, "magnetic_order": "none"}, "notes_on_the_results": {"notes": ["As the Fermi level rises through the gap, the defect's charge goes from +1 to 0. (+1/0) lies 3.92 eV above the valence-band top and 0.51 eV below the conduction-band bottom. No negative state was found to be stable in the gap (but no starting structure put a second electron into the first one's distortion).", "Counting from the valence-band top, the study from r²SCAN's energies, in the same gap, has (+1/0) at 3.84 eV. That study's energy at a charge of 0 isn't plain r²SCAN's, whose self-interaction tends to spread a carrier. The trapped electron's energy is taken from its orbital, as calculated in the same structure without that carrier.", "At a charge of +1, it has 6 O at 1.98 Å, where Ti had 6 O at 1.97 Å. At a charge of 0, with one unpaired electron and 89% of the atoms' spin on one Ti, it has 6 O at 1.98 Å, where Ti had 6 O at 1.97 Å.", "With self-interaction taken out, the study in r²SCAN traps an electron 0.60 eV from the conduction-band bottom, at a charge of 0. Methods can differ by half an eV or more on such a carrier, even on one structure."], "on_the_method": {"known_error": "This sort of defect wasn't checked systematically, but donors' levels deeper than 0.1 eV were 0.3 eV from measured ones on average, and anion vacancies' 0.5 eV."}}, "run_times": {"this_property": ["Our DFT code, r²SCAN single point (18 atoms, 48 k-points): 11 s on 4 vCPUs (Intel Xeon).", "Our DFT code, HSE06 single point with band energies (18 atoms, 32 k-points, bands at 1 k-point): 31 s on 16 vCPUs (Intel Xeon).", "Our DFT code, r²SCAN single point with band energies (18 atoms, 144 k-points, bands at 4 k-points): 23 s on 4 vCPUs (Intel Xeon).", "Our DFT code, r²SCAN DFPT Γ-point phonons, permittivity and Born charges with their ground state (18 atoms, 48 k-points, further k-points of its own for the field's response): 26 s on 16 vCPUs (AMD EPYC).", "pydefect, finite-size charge corrections, 19 runs: 2 to 4 s each on 4 vCPUs (AMD EPYC), summing to 44 s.", "Its runs, timed or not, include those on the perfect crystal, and the semilocal search for the defect's structures."]}}